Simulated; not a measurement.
{"step": "MoO2Br2* → MoOBr2* + O*", "covered_by": "Cl*, 10 in the cell, or 8.1 a nm²", "face": "tetragonal MoSi₂(112)", "about": "Part of a network of reactions for the thermal atomic layer deposition of MoSi2 on itself. The slab was cut from the crystal at rev-vdW-DF2's lattice (a = 3.215, c = 7.867 Å), and is 8.3 Å thick, with its lowest 57% of atoms held and Si outermost. In rev-vdW-DF2 it had the lowest surface energy of 19 endings of 9 low-index faces that aren't polar, each in its smallest cell, at chemical potentials midway between those of the film's equilibria with its two neighbouring solids. In rev-vdW-DF2's tests of this slab with Cl, CO and an adatom, a finer k-mesh than the energies' moved an energy of adsorption by up to 0.02 eV (1.8%), a wider cell (where the site was the same) by 0.03 eV (2.3%), and more held layers by 0.09 eV (7.4%), where the percentages are of those energies' mean size. Its outer atoms shift off their symmetric places, in patterns that lie within 0.02 eV a cell of one another. The film is taken to be this form of the crystal, though it may grow in another, or be amorphous.", "method": "Plane-wave PAW DFT in our DFT code. rev-vdW-DF2 made the structures and vibrations, from starts that learned potentials proposed, and r²SCAN+rVV10, optB88-vdW and RPBE are single points on those structures. optB88-vdW is close kin to rev-vdW-DF2, so their agreement shows little. RPBE has no dispersion, so it binds large fragments too weakly, to the slab and to each other. A star marks what is adsorbed. Energies are electronic, with no zero-point energy unless they say so. PET-MAD ran with D3 dispersion. The slab is Mo24Si60, with its lowest 48 atoms held, in a cell of 1.24 nm² by 27.5 Å, with a dipole correction. Its k-mesh is 2×2 shifted for structures and 3×3 for energies, which are extrapolated from a Gaussian smearing of 0.2 eV. Each energy had a search for lower electronic states. rev-vdW-DF2's also tested for a magnet, and the other methods have spin only where it found one. In a bond or a structure the slab's atoms are marked (s) and the layer's (l), and z is from the slab's highest atom under the layer alone. Atoms count as bonded within 1.22 times the sum of their covalent radii plus 0.1 Å, and hollows of different stacking aren't told apart. Wavenumbers are with the slab held still, so by the reduced mass the stretch of a bond to one of its atoms is too low, by up to about half where that atom is much the lighter. The layer is held still too, so the stretch of a heavy atom's bond to one of its light atoms can be several times too low. The layer's copies are spectators, and whatever the equation names is added to them. Every structure has that same count, which stay whole on the slab but are arranged anew, and its energy is taken against the layer alone, as its own search arranged it, which needn't be the lowest way. What is added can squeeze the spectators into the rest of a small cell, which can cost more than on a wide face at this coverage. Only a metal atom that is added, bare or in a complex, may bond to spectators, and not if one of its ligands is their like. Any other bond to one counts as another species, and so as another step. Whether such a layer would form, or last at a process's temperature, isn't tested here. Each reactant and product is at its lowest found, in a cell of its own with the whole layer. But MoO2Br2* was sought by landing the free molecule, so a lower form may lie behind a barrier. A path may pass through such a form, and the values still count from the given one.", "the_layer_alone_in_rev-vdW-DF2": {"copies_by_their_bonds": {"Cl to 1 Si": 7, "Cl to 1 Mo and 1 Si": 3}, "it_rebuilds_the_face": "It moves atoms of the slab by up to about 1.3 Å."}, "search": "The learned potential PET-MAD began 18 scans and 40 guesses with the bonds half made, tried tops in 112 further arrangements of the spectators, and refined the lowest. DFT tried 2 of its lowest paths, and a lower one may exist. Moves between sites, of the spectators too, are taken to be faster than the step.", "known_errors": ["Against 15 barriers of small molecules on Ru, Rh, Ir and NiAl, derived from measurements (three are those of functionals that match molecular beams, one of them RPBE), the mean absolute error was 0.41 eV (46% of the mean size) in rev-vdW-DF2, 0.50 (55%) in r²SCAN+rVV10, 0.35 (39%) in optB88-vdW and 0.16 (18%) in RPBE. On average rev-vdW-DF2 put the 7 from the gas 0.56 eV (77%) too low, the 5 splittings on the surface 0.29 eV (31%) too low and the 3 recombinations 0.28 eV (22%) too high. In rev-vdW-DF2, 29 differences between them of over 0.2 eV (0.87 on average) were 58% off, and 86% had the right sign. So rev-vdW-DF2 missed our pass mark (0.2 eV and 25%, with differences under 50% off and 85% right in sign). RPBE met it. Trends between faces are barely tested. No measured case had a halogen, a precursor or a large ligand, or was on Mo or a silicide.", "In all 26 whole reactions that were checked against tabulated enthalpies (of metal halides, carbonyls and RuO₄), all four methods put the way from the gaseous precursor to the film too far uphill, by a mean 1.6 to 1.9 eV a molecule (47% to 57% of the mean size). Their spread doesn't show this error, and how it's shared among the steps is unknown.", "That check is of clean faces. Among spectators only two values were checked, water's binding among O on Ru and CO's barrier to burning among O on Rh (with 0.44 of a layer, against the measured 0.5), and the mean absolute error was 0.18 eV (20% of the mean size) in rev-vdW-DF2, 0.33 (37%) in r²SCAN+rVV10, 0.18 (21%) in optB88-vdW and 0.27 (30%) in RPBE. These are too few for a pass.", "A lower arrangement may exist. A fragment that is no step's reactant has seldom had such a start.", "Of 161 random states and tops on covered faces, a search twice as long from another seed found one lower by over 0.1 eV for 29 (18%), by 1.12 eV at most, and only a higher one for 25. It found one for 1 of the 2 that had none.", "In 14 random cases with no spin in the narrower cells, VASP's r²SCAN+rVV10 gave the saddles' heights over their two ends within 0.008 eV of this program's on average (1.0% of their mean size), and 0.04 eV at worst."], "outcome": "The top is a saddle that was converged on DFT's forces, with a negative curvature along its mode. DFT relaxations from its two sides gave the structures before and after it. Those could stop at 0.05 eV/Å, so either may be a shelf and no true minimum.", "top_above_the_reactants_eV": {"covered": {"rev-vdW-DF2": 0.14, "r²SCAN+rVV10": -0.03, "optB88-vdW": 0.28, "RPBE": 1.61, "range": "1.64 eV, 318% of their mean size (0.31 eV without RPBE)"}, "clean": {"rev-vdW-DF2": 0.28, "r²SCAN+rVV10": 0.01, "optB88-vdW": 0.36, "RPBE": 0.4}}, "top_above_the_free_molecule_eV": {"covered": {"rev-vdW-DF2": -0.72, "r²SCAN+rVV10": -1.24, "optB88-vdW": -0.7, "RPBE": 2.2, "range": "3.44 eV, 283% of their mean size (0.54 eV without RPBE)", "signs": "differ, but only by RPBE's"}, "clean": {"rev-vdW-DF2": -2.76, "r²SCAN+rVV10": -3.32, "optB88-vdW": -2.74, "RPBE": -1.03}}, "rise_of_the_top_from_the_clean_face_eV": {"rev-vdW-DF2": 2.04, "r²SCAN+rVV10": 2.08, "optB88-vdW": 2.03, "RPBE": 3.23, "range": "1.20 eV, 51% of their mean size (0.05 eV without RPBE)", "signs": "agree"}, "rates": {"about": "By transition-state theory, at kT/h over the highest in free energy of the top and the two sides, with no tunnelling, diffusion or count of equivalent paths. Where two fragments meet, a constant is per site, and is to be multiplied by both coverages. The adsorbate's atoms vibrate harmonically on a rigid slab, with imaginary modes and those under 50 cm⁻¹ raised to that, which understates the entropy of what is loosely bound. They leave out the layer's own vibrations and the entropy of its arrangements. The products apart have no energy here, so no rise to them is counted.", "°C": [200, 300, 400], "forward": {"rev-vdW-DF2_zero_point_change_to_the_top_eV": 0.01, "rev-vdW-DF2_prefactor_over_the_top_at_300_°C_per_s": "2.1e+11", "log10_rate_constant_per_s": {"rev-vdW-DF2": [9.8, 10.1, 10.2], "r²SCAN+rVV10": [11.6, 11.6, 11.5], "optB88-vdW": [8.3, 8.8, 9.2], "RPBE": [-5.8, -2.8, -0.7], "range": [17.4, 14.4, 12.2], "range_without_RPBE": [3.3, 2.8, 2.3]}}, "from_the_gas": {"about": "Of an ideal gas that is trapped at every collision, and then either leaves or takes this step, on 15 sites a nm². It assumes a free way to where the path begins, which may be a ready hole in the layer, so the real chance may be orders of magnitude lower.", "collisions_per_site_and_s_at_10_Pa": [4800.0, 4300.0, 4000.0], "log10_chance_per_collision_if_the_way_in_is_free": {"rev-vdW-DF2": [-0.2, -0.9, -1.6], "r²SCAN+rVV10": [0.0, 0.0, 0.0], "optB88-vdW": [-0.2, -1.0, -1.7], "RPBE": [-30.7, -26.4, -23.4], "range": [30.7, 26.4, 23.4], "range_without_RPBE": [0.2, 1.0, 1.7]}}}, "in_rev-vdW-DF2": {"apart": {"MoO2Br2*": "O to 1 Si; Mo to a spectator's Cl"}, "along_the_path": {"before": {"eV_against_the_top_on_the_structures_mesh": -0.01, "parting_Mo1–O5_Å": 2.16, "bonded": "Mo to 2 Mo and 4 Si; Br to 1 Si; O to 1 Mo and 1 Si; O to 2 Si"}, "top": {"eV_against_the_top_on_the_structures_mesh": 0.0, "parting_Mo1–O5_Å": 2.35, "bonded": "Mo to 2 Mo and 4 Si; Br to 1 Si; O to 1 Mo and 1 Si; O to 1 Mo and 2 Si"}, "after": {"eV_against_the_top_on_the_structures_mesh": -0.47, "parting_Mo1–O5_Å": 3.12, "bonded": "Mo to 2 Mo and 4 Si; Br to 1 Si; O to 1 Mo and 1 Si; O to 1 Mo and 2 Si"}}, "at_the_top": {"bonds_to_the_slab_Å": {"Mo1–Si(s)": [2.5, 2.53, 2.58, 2.96], "Mo1–Mo(s)": [3.12, 3.17], "Br3–Si(s)": [2.36], "O4–Si(s)": [1.66], "O4–Mo(s)": [2.12], "O5–Si(s)": [1.73, 1.76], "O5–Mo(s)": [2.52]}, "own_bonds_Å": {"Mo1–Br2": 2.51, "Mo1–Br3": 2.72, "Mo1–O4": 2.07, "Mo1–O5": 2.35}, "bader_charge_e": -2.82, "bader_charges_e": {"Mo1": 0.95, "Br2": -0.39, "Br3": -0.49, "O4": -1.35, "O5": -1.53}, "work_function_eV": {"the_layer_alone": 5.7, "with_it": 5.45}, "wavenumbers_cm-1": "29i 46 85 110 120 135 175 189 207 258 327 418 505 642 732", "to_the_nearest_spectators_Å": ["O4–Cl(l) 2.81", "O5–Cl(l) 2.94", "O5–Cl(l) 3.11"], "structure_Å": "Mo1 0.00 0.00 0.01; Br2 0.74 0.58 2.33; Br3 -2.18 1.02 1.28; O4 1.70 -1.18 0.04; O5 -0.46 -2.28 -0.29; Si(s) -0.06 -0.06 -2.58; Mo(s) 2.39 -0.79 -1.93; Mo(s) -0.85 2.23 -2.00; Si(s) -1.67 -1.40 -1.21; Si(s) 1.54 1.58 -1.22; Si(s) 1.13 -2.73 0.22; Si(s) -3.03 1.27 -0.91; Mo(s) -0.86 -4.14 -1.96; Cl(l) 3.81 -2.71 1.08; Cl(l) 0.79 -3.30 2.17; Cl(l) -1.46 -5.14 0.45"}}, "notes": ["MoO2Br2* is bound differently on the clean face (Mo to 1 Mo and 3 Si; Br to 1 Si; O to 1 Si (×2)), so the two faces' values are of unlike states.", "Where a top lies below the reactants or the products, the barrier is only the rise to the higher of those.", "In RPBE the reactant lies above the free molecule at this structure, so barriers and rates from that state mean little there."], "doubts": ["The barrier to getting through the layer from the gas has no estimate here, and may be what limits this step.", "Some of these results are doubtful; see the notes after them."], "notes_on_the_results": {"doubts": ["MoO2Br2*, with the layer, moves an atom of the slab by about 1.34 Å, so it doesn't simply lie on the face as that was cut.", "In rev-vdW-DF2 1 of 6 starts of MoO2Br2* didn't stay as they were. The lowest of those bonded to a spectator, or changed or pushed off one, 0.03 eV above the given state.", "In rev-vdW-DF2 3 of 5 starts of MoO2Br2* on the clean face didn't stay as they were. The lowest of those became MoO2* + 2 Br*, 1.08 eV below the given state, which may be short-lived.", "The top, with the layer, moves an atom of the slab by about 1.22 Å, so it doesn't simply lie on the face as that was cut."]}, "run_times": ["a search for a fragment's layers with the learned potential PET-MAD (102 atoms): 1,778 s on 16 vCPUs (AMD EPYC).", "anneals by molecular dynamics, and relaxations with a learned potential, and not DFT (94 atoms): 93 s on one shared H100.", "relaxations with a learned potential, and not DFT (94 atoms): 1 s on one shared H100.", "rev-vdW-DF2 relaxation of a slab in our DFT code, 5 runs (94 atoms): 45 to 371 s each on 16 vCPUs (AMD EPYC, Intel Xeon).", "rev-vdW-DF2 single point on a slab in our DFT code, with a search for lower electronic states, 4 runs (94 to 99 atoms): 84 to 530 s each on 16 vCPUs (AMD EPYC, Intel Xeon).", "a search for a fragment's poses with the learned potential PET-MAD (89 atoms): 1,101 s on 16 vCPUs (AMD EPYC).", "a search for a step's saddles with the learned potential PET-MAD, 2 runs (89 to 99 atoms): 2,117 to 2,871 s each on 16 vCPUs (AMD EPYC, Intel Xeon).", "a search for a fragment's poses among spectators with the learned potential PET-MAD (99 atoms): 3,410 s on 16 vCPUs (Intel Xeon).", "rev-vdW-DF2 search for a saddle and its ends in our DFT code, with the learned potential PET-MAD choosing the steps (99 atoms): 868 s on 16 vCPUs (AMD EPYC).", "r²SCAN+rVV10 single point on a slab in our DFT code, with a search for lower electronic states, 2 runs (94 to 99 atoms): 251 to 399 s each on 16 vCPUs (Intel Xeon).", "optB88-vdW single point on a slab in our DFT code, with a search for lower electronic states, 2 runs (94 to 99 atoms): 39 to 60 s each on 16 vCPUs (AMD EPYC, Intel Xeon).", "RPBE single point on a slab in our DFT code, with a search for lower electronic states, 2 runs (94 to 99 atoms): 41 to 135 s each on 16 vCPUs (AMD EPYC, Intel Xeon).", "rev-vdW-DF2 force constants of an adsorbate by finite differences in our DFT code (99 atoms): 1,080 s on 16 vCPUs (Intel Xeon)."]}